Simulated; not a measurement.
{"step": "SiHCl3* → SiHCl2* + Cl*", "covered_by": "Si*, 25 in the cell, or 15.8 a nm²", "face": "PtSi(011)", "about": "Part of a network of reactions for the thermal atomic layer deposition of PtSi on itself. The slab was cut from the crystal at rev-vdW-DF2's lattice (a = 5.657, b = 3.626, c = 5.967 Å), and is 8.2 Å thick, with its lowest 50% of atoms held and Si outermost. In rev-vdW-DF2 it had the lowest surface energy of 37 endings of 9 low-index faces that aren't polar, each in its smallest cell, at chemical potentials midway between those of the film's equilibria with its two neighbouring solids. In rev-vdW-DF2's tests of this slab with Cl, CO and an adatom, a finer k-mesh than the energies' moved an energy of adsorption by up to 0.02 eV (1.4%), and more held layers by 0.11 eV (9.7%), where the percentages are of those energies' mean size.", "method": "Plane-wave PAW DFT in our DFT code. rev-vdW-DF2 made the structures and vibrations, from starts that learned potentials proposed, and r²SCAN+rVV10, optB88-vdW and RPBE are single points on those structures. optB88-vdW is close kin to rev-vdW-DF2, so their agreement shows little. RPBE has no dispersion, so it binds large fragments too weakly, to the slab and to each other. A star marks what is adsorbed. Energies are electronic, with no zero-point energy unless they say so. PET-MAD ran with D3 dispersion. The slab is Pt48Si48, with its lowest 48 atoms held, in a cell of 1.58 nm² by 30 Å, with a dipole correction. Its k-mesh is 2×2 shifted for structures and 2×2 shifted for energies, which are extrapolated from a Gaussian smearing of 0.2 eV. Each energy had a search for lower electronic states. rev-vdW-DF2's also tested for a magnet, and the other methods have spin only where it found one. In a bond or a structure the slab's atoms are marked (s) and the layer's (l), and z is from the slab's highest atom under the layer alone. Atoms count as bonded within 1.22 times the sum of their covalent radii plus 0.1 Å, and hollows of different stacking aren't told apart. Wavenumbers are with the slab held still, so by the reduced mass the stretch of a bond to one of its atoms is too low, by up to about half where that atom is much the lighter. The layer is held still too, so the stretch of a heavy atom's bond to one of its light atoms can be several times too low. The layer serves as the surface. Its atoms stay near their places in the lowest arrangement found in which all touch the slab, and none of the slab's moves by over about 1.8 Å. Each energy is taken against that layer alone. Whatever the equation names is added to the whole layer. Whether such a layer would form, or last at a process's temperature, isn't tested here. Each reactant and product is at its lowest found, in a cell of its own with the whole layer. But SiHCl3* was sought by landing the free molecule, so a lower form may lie behind a barrier. A path may pass through such a form, and the values still count from the given one.", "the_layer_alone_in_rev-vdW-DF2": {"copies_by_their_bonds": {"Si to 1 Pt and 1 Si": 13, "Si to 1 Si": 7, "Si to 1 Pt and 2 Si": 2, "Si to 2 Pt and 1 Si": 2, "no bond to the slab": 1}, "contacts_of_bonding_length_between_copies": {"Si–Si": 39}, "it_rebuilds_the_face": "It moves atoms of the slab by up to about 0.8 Å."}, "search": "The learned potential PET-MAD began 18 scans and 40 guesses with the bonds half made, and refined the lowest. DFT tried 2 of its lowest paths, and a lower one may exist. Moves between sites are taken to be faster than the step.", "known_errors": ["Against 15 barriers of small molecules on Ru, Rh, Ir and NiAl, derived from measurements (three are those of functionals that match molecular beams, one of them RPBE), the mean absolute error was 0.41 eV (46% of the mean size) in rev-vdW-DF2, 0.50 (55%) in r²SCAN+rVV10, 0.35 (39%) in optB88-vdW and 0.16 (18%) in RPBE. On average rev-vdW-DF2 put the 7 from the gas 0.56 eV (77%) too low, the 5 splittings on the surface 0.29 eV (31%) too low and the 3 recombinations 0.28 eV (22%) too high. In rev-vdW-DF2, 29 differences between them of over 0.2 eV (0.87 on average) were 58% off, and 86% had the right sign. So rev-vdW-DF2 missed our pass mark (0.2 eV and 25%, with differences under 50% off and 85% right in sign). RPBE met it. Trends between faces are barely tested. No measured case had a halogen, a precursor or a large ligand, or was on Mo or a silicide.", "That check is of clean faces. Among spectators only two values were checked, water's binding among O on Ru and CO's barrier to burning among O on Rh (with 0.44 of a layer, against the measured 0.5), and the mean absolute error was 0.18 eV (20% of the mean size) in rev-vdW-DF2, 0.33 (37%) in r²SCAN+rVV10, 0.18 (21%) in optB88-vdW and 0.27 (30%) in RPBE. These are too few for a pass.", "A lower arrangement may exist. A fragment that is no step's reactant has seldom had such a start.", "Of 161 random states and tops on covered faces, a search twice as long from another seed found one lower by over 0.1 eV for 29 (18%), by 1.12 eV at most, and only a higher one for 25. It found one for 1 of the 2 that had none.", "In 14 random cases with no spin in the narrower cells, VASP's r²SCAN+rVV10 gave the saddles' heights over their two ends within 0.008 eV of this program's on average (1.0% of their mean size), and 0.04 eV at worst."], "outcome": "The top is a saddle that was converged on DFT's forces, with a negative curvature along its mode. DFT relaxations from its two sides gave the structures before and after it. Those could stop at 0.05 eV/Å, so either may be a shelf and no true minimum. The saddle's mode hardly changes the reacting Si–Cl distance, so it's mainly another motion, such as a turn, a slide or an approach to the slab.", "top_above_the_reactants_eV": {"covered": {"rev-vdW-DF2": 0.48, "r²SCAN+rVV10": 0.6, "optB88-vdW": 0.48, "RPBE": 0.78, "range": "0.30 eV, 51% of their mean size (0.12 eV without RPBE)"}, "clean": {"rev-vdW-DF2": 0.47, "r²SCAN+rVV10": 0.49, "optB88-vdW": 0.49, "RPBE": 0.69}}, "top_above_the_free_molecule_eV": {"covered": {"rev-vdW-DF2": 0.04, "r²SCAN+rVV10": 0.16, "optB88-vdW": -0.05, "RPBE": 1.02, "range": "1.07 eV, 337% of their mean size (0.21 eV without RPBE)", "signs": "differ"}, "clean": {"rev-vdW-DF2": 0.1, "r²SCAN+rVV10": 0.07, "optB88-vdW": 0.0, "RPBE": 0.92}}, "top_above_the_products_eV": {"covered": {"rev-vdW-DF2": 1.66, "r²SCAN+rVV10": 1.54, "optB88-vdW": 1.79, "RPBE": 1.87, "range": "0.33 eV, 19% of their mean size (0.25 eV without RPBE)"}, "clean": {"rev-vdW-DF2": 1.85, "r²SCAN+rVV10": 2.12, "optB88-vdW": 1.81, "RPBE": 1.98}}, "reaction_energy_eV": {"covered": {"rev-vdW-DF2": -1.18, "r²SCAN+rVV10": -0.94, "optB88-vdW": -1.31, "RPBE": -1.09, "range": "0.37 eV, 33% of their mean size (0.37 eV without RPBE)", "signs": "agree"}, "clean": {"rev-vdW-DF2": -1.38, "r²SCAN+rVV10": -1.63, "optB88-vdW": -1.32, "RPBE": -1.29}}, "rise_of_the_top_from_the_clean_face_eV": {"rev-vdW-DF2": -0.06, "r²SCAN+rVV10": 0.09, "optB88-vdW": -0.05, "RPBE": 0.1, "range": "0.16 eV, of values near zero (0.15 eV without RPBE)", "signs": "differ"}, "rates": {"about": "By transition-state theory, at kT/h over the highest in free energy of the top and the two sides, with no tunnelling, diffusion or count of equivalent paths. Where two fragments meet, a constant is per site, and is to be multiplied by both coverages. The adsorbate's atoms vibrate harmonically on a rigid slab, with imaginary modes and those under 50 cm⁻¹ raised to that, which understates the entropy of what is loosely bound. They leave out the layer's own vibrations and the entropy of its arrangements.", "°C": [200, 300, 400], "forward": {"rev-vdW-DF2_zero_point_change_to_the_top_eV": -0.02, "rev-vdW-DF2_prefactor_over_the_top_at_300_°C_per_s": "1.5e+12", "log10_rate_constant_per_s": {"rev-vdW-DF2": [7.2, 8.1, 8.7], "r²SCAN+rVV10": [5.9, 7.0, 7.8], "optB88-vdW": [7.2, 8.1, 8.7], "RPBE": [4.1, 5.5, 6.5], "range": [3.1, 2.6, 2.2], "range_without_RPBE": [1.3, 1.1, 0.9]}}, "backward": {"rev-vdW-DF2_zero_point_change_to_the_top_eV": -0.01, "rev-vdW-DF2_prefactor_over_the_top_at_300_°C_per_s": "3.8e+12", "log10_rate_constant_per_s": {"rev-vdW-DF2": [-5.1, -2.0, 0.2], "r²SCAN+rVV10": [-3.8, -0.9, 1.1], "optB88-vdW": [-6.4, -3.1, -0.8], "RPBE": [-7.3, -3.8, -1.3], "range": [3.5, 2.9, 2.4], "range_without_RPBE": [2.6, 2.2, 1.9]}}, "from_the_gas": {"about": "Of an ideal gas that is trapped at every collision, and then either leaves or takes this step, on 15 sites a nm².", "collisions_per_site_and_s_at_10_Pa": [6900.0, 6300.0, 5800.0], "log10_chance_per_collision": {"rev-vdW-DF2": [-4.6, -4.3, -4.1], "r²SCAN+rVV10": [-5.9, -5.4, -5.0], "optB88-vdW": [-3.6, -3.5, -3.4], "RPBE": [-15.0, -13.0, -11.5], "range": [11.4, 9.5, 8.1], "range_without_RPBE": [2.3, 1.9, 1.6]}}}, "in_rev-vdW-DF2": {"apart": {"SiHCl3*": "no bond to the slab", "Cl*": "Cl to 1 Si", "SiHCl2*": "Si to 1 Si"}, "along_the_path": {"before": {"eV_against_the_top_on_the_structures_mesh": -0.45, "parting_Si2–Cl4_Å": 2.04, "bonded": "no bond to the slab"}, "top": {"eV_against_the_top_on_the_structures_mesh": 0.0, "parting_Si2–Cl4_Å": 2.16, "bonded": "Si to 1 Si"}, "after": {"eV_against_the_top_on_the_structures_mesh": -0.95, "parting_Si2–Cl4_Å": 3.54, "bonded": "Si to 1 Si; Cl to 1 Si"}}, "at_the_top": {"bonds_to_the_slab_Å": {"Si2–Si(l)": [2.6]}, "own_bonds_Å": {"Cl1–Si2": 2.12, "Si2–H3": 1.48, "Si2–Cl4": 2.16, "Si2–Cl5": 2.17}, "bader_charge_e": -0.39, "bader_charges_e": {"Cl1": -0.74, "Si2": 2.41, "H3": -0.62, "Cl4": -0.72, "Cl5": -0.72}, "work_function_eV": {"the_layer_alone": 4.58, "with_it": 5.08}, "wavenumbers_cm-1": "40i 23 32 36 73 91 131 135 185 332 439 465 792 899 2175", "structure_Å": "Cl1 0.00 0.00 4.60; Si2 2.06 0.45 4.80; H3 2.12 0.59 6.27; Cl4 3.34 -1.29 4.79; Cl5 2.47 2.55 4.46; Si(l) 2.32 0.30 2.21"}}, "notes": ["SiHCl3* is taken as it lands from the gas, with no full bond from its Si to the slab. A form with one may be much lower, and may be the one in which it lands on another face.", "On the clean face, the saddle's mode hardly changes the reacting Si–Cl distance, so it's mainly another motion, such as a turn, a slide or an approach to the slab.", "The two faces' tops are bound in unlike ways, so their difference includes a change of path.", "In RPBE the reactant lies above the free molecule at this structure, so barriers and rates from that state mean little there."], "doubts": ["Some of these results are doubtful; see the notes after them."], "notes_on_the_results": {"doubts": ["Cl* moves distant atoms of the slab or the layer by up to 0.86 Å, so its energy may include a change of the face itself.", "SiHCl2* moves distant atoms of the slab or the layer by up to 0.79 Å, so its energy may include a change of the face itself."]}, "run_times": ["a search for a fragment's layers with the learned potential PET-MAD (124 atoms): 2,722 s on 16 vCPUs (AMD EPYC).", "anneals by molecular dynamics, and relaxations with a learned potential, and not DFT (121 atoms): 119 s on one shared H100.", "relaxations with a learned potential, and not DFT (121 atoms): 1 s on one shared H100.", "rev-vdW-DF2 relaxation of a slab in our DFT code, 4 runs (121 atoms): 138 to 180 s each on 16 vCPUs (AMD EPYC).", "rev-vdW-DF2 single point on a slab in our DFT code, with a search for lower electronic states, 4 runs (121 to 126 atoms): 53 to 506 s each on 16 vCPUs (AMD EPYC, Intel Xeon).", "a search for a fragment's poses with the learned potential PET-MAD (126 atoms): 540 s on 16 vCPUs (Intel Xeon).", "a search for a step's saddles with the learned potential PET-MAD (126 atoms): 2,083 s on 16 vCPUs (AMD EPYC).", "rev-vdW-DF2 search for a saddle and its ends in our DFT code, with the learned potential PET-MAD choosing the steps (126 atoms): 1,327 s on 16 vCPUs (Intel Xeon).", "r²SCAN+rVV10 single point on a slab in our DFT code, with a search for lower electronic states, 2 runs (121 to 126 atoms): 237 to 326 s each on 16 vCPUs (AMD EPYC).", "optB88-vdW single point on a slab in our DFT code, with a search for lower electronic states, 2 runs (121 to 126 atoms): 65 to 74 s each on 16 vCPUs (Intel Xeon).", "RPBE single point on a slab in our DFT code, with a search for lower electronic states, 2 runs (121 to 126 atoms): 51 to 65 s each on 16 vCPUs (AMD EPYC, Intel Xeon).", "rev-vdW-DF2 force constants of an adsorbate by finite differences in our DFT code (126 atoms): 731 s on 16 vCPUs (AMD EPYC)."]}